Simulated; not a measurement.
{"material": "amorphous GaLuO₃ on 4H-SiC", "family": "amorphous insulators on GaN and silicon carbide", "design": {"channel": "4H-SiC", "host": "Ga", "guest": "Lu", "share": 0.5, "nitrogen": 0}, "what": "one cell of amorphous GaLuO₃", "formula": "Ga22Lu22O66", "method": "Quenched from the melt with the learned potential PET-MAD, which also gave the vibrations, and relaxed with its cell in r²SCAN (our DFT code). The gap with vibrations is from one snapshot, so its difference from the gap at rest is noisy. A gap is at Γ. It passes over one filled level for every 20 anions, and up to as many empty ones that are spread over fewer than ten atoms. The optical permittivity is from r²SCAN in VASP.", "check_against_measurements": {"summary": "Barriers for holes were compared with 18 photoemission values from three groups, mostly of simple oxides on GaN. A change of insulator within one group's values was 0.63 eV off, against 1.03 eV for predicting no change, but among the metal oxides alone it was hardly better than predicting no change. Barriers for electrons failed the same check (1.6 eV off, no better than no change), and oxynitrides, the interface's own dipole and the other properties are unchecked.", "properties": {"barrier for holes": {"bar": "missed, with an error in a change of 0.63 eV, where 0.5 was allowed and predicting no change gives 1.03", "least_change_taken_as_resolved": "0.65 eV"}}, "failed": {"barrier for electrons": "an error in a change of 1.63 eV, against a bar of 0.50 and 1.60 for predicting no change"}}, "known_limit": "Against 12 measured cases on GaN and SiC, ten of this method's conduction edges were within about 0.8 eV, as often high as low. MgO's was about 3 eV too low, and that of an oxide of Al and Ti 1.5 eV too high. So a change in the barrier for electrons between insulators was no better than predicting none.", "caveats": ["By our own rule, a cell is partly crystallised if its cations' strongest Bragg peak is over half a perfect crystal's. Glassy ones have 0.15 to 0.4 of it, and some lie between.", "The hybrid's gaps of these glasses can miss those of real films by about 2 eV either way. Silica's is 9.9 eV against a measured 8.9 (Afanas'ev and Stesmans, 2000), and MgO's barriers on GaN are 2.3 eV for holes and 0.1 for electrons, against a measured 1.2 and 2.8 (Supardan and colleagues, 2019)."], "quench_ps": 14.1, "partly_crystallised": false, "density_g_cm3": 7.386, "optical_permittivity_zz": 3.495, "gap_ev": {"r2scan": 3.108, "hse06": 4.284, "dielectric_dependent_pbe0": 5.369, "dielectric_dependent_pbe0_with_vibrations": 4.988}, "cations": {"Ga": {"anions_around": 4.318, "median_bond_angstrom": 1.876}, "Lu": {"anions_around": 6.409, "median_bond_angstrom": 2.243}}, "largest_force_left_ev_angstrom": 0.018, "structure_from_learned_potential": {"lattice_angstrom": [[11.289, 0.0, 0.0], [0.0, 11.289, 0.0], [0.0, 0.0, 11.289]], "sites_fractional": [["O", 0.3163, 0.9947, 0.012], ["Ga", 0.4337, 0.8149, 0.7776], ["O", 0.0191, 0.8684, 0.5939], ["O", 0.1114, 0.6125, 0.6276], ["Ga", 0.9869, 0.9047, 0.7475], ["O", 0.9753, 0.8814, 0.3306], ["Ga", 0.7541, 0.3854, 0.6924], ["O", 0.3016, 0.4657, 0.0524], ["O", 0.1812, 0.8581, 0.4321], ["Lu", 0.6786, 0.7118, 0.2443], ["O", 0.0376, 0.3431, 0.669], ["Lu", 0.9494, 0.7141, 0.0144], ["O", 0.8484, 0.899, 0.0128], ["Lu", 0.1944, 0.7784, 0.5978], ["O", 0.6089, 0.6383, 0.5605], ["O", 0.2044, 0.6151, 0.3698], ["O", 0.8485, 0.3451, 0.8201], ["Lu", 0.8451, 0.8237, 0.4666], ["Ga", 0.5256, 0.3511, 0.8444], ["O", 0.3176, 0.806, 0.2612], ["O", 0.8014, 0.328, 0.2898], ["Ga", 0.8191, 0.1863, 0.2136], ["Ga", 0.2913, 0.0797, 0.1471], ["O", 0.6529, 0.075, 0.6324], ["Lu", 0.607, 0.996, 0.301], ["O", 0.8862, 0.1659, 0.957], ["O", 0.1684, 0.0332, 0.2521], ["O", 0.2901, 0.7309, 0.0017], ["Ga", 0.67, 0.5626, 0.9928], ["Lu", 0.4718, 0.2703, 0.3911], ["O", 0.3727, 0.417, 0.7955], ["O", 0.835, 0.6755, 0.3536], ["Lu", 0.6659, 0.8149, 0.9794], ["O", 0.0987, 0.0195, 0.8138], ["O", 0.2205, 0.2019, 0.7519], ["Lu", 0.0467, 0.0078, 0.4632], ["O", 0.7802, 0.0295, 0.2405], ["Lu", 0.904, 0.5046, 0.2818], ["O", 0.058, 0.208, 0.4576], ["Ga", 0.2724, 0.3073, 0.8655], ["O", 0.8057, 0.2873, 0.5647], ["Ga", 0.7081, 0.9401, 0.7079], ["Lu", 0.4317, 0.5122, 0.633], ["O", 0.0467, 0.3923, 0.2107], ["O", 0.5427, 0.4562, 0.9678], ["O", 0.5977, 0.4221, 0.7109], ["O", 0.6925, 0.661, 0.8538], ["Lu", 0.9499, 0.9738, 0.1696], ["Ga", 0.8224, 0.0269, 0.9165], ["O", 0.3805, 0.7212, 0.5294], ["O", 0.5084, 0.6627, 0.3334], ["O", 0.5385, 0.671, 0.0525], ["O", 0.4874, 0.8716, 0.9212], ["Ga", 0.3922, 0.3374, 0.0954], ["Lu", 0.0184, 0.2168, 0.8181], ["O", 0.8257, 0.5355, 0.6665], ["O", 0.6711, 0.9813, 0.8714], ["O", 0.9764, 0.154, 0.1908], ["O", 0.6984, 0.2198, 0.1035], ["O", 0.5064, 0.3421, 0.2099], ["O", 0.4298, 0.2179, 0.5736], ["O", 0.0742, 0.848, 0.092], ["Lu", 0.9971, 0.5171, 0.7491], ["Ga", 0.598, 0.5475, 0.4138], ["O", 0.8642, 0.0104, 0.7567], ["O", 0.8571, 0.0269, 0.4919], ["Ga", 0.2478, 0.0364, 0.7301], ["Lu", 0.1812, 0.8665, 0.9362], ["Ga", 0.5369, 0.7987, 0.5192], ["O", 0.9989, 0.462, 0.4468], ["O", 0.2698, 0.433, 0.5453], ["O", 0.0264, 0.7849, 0.8461], ["O", 0.2743, 0.8642, 0.7523], ["O", 0.472, 0.9609, 0.4803], ["O", 0.4171, 0.0484, 0.7513], ["Ga", 0.6707, 0.3714, 0.1856], ["Lu", 0.1236, 0.2362, 0.2714], ["Ga", 0.7618, 0.2852, 0.9572], ["Lu", 0.5001, 0.0739, 0.914], ["O", 0.1221, 0.3348, 0.9206], ["O", 0.6855, 0.5176, 0.2776], ["O", 0.4284, 0.0308, 0.2285], ["Lu", 0.1119, 0.4745, 0.0629], ["O", 0.7592, 0.4329, 0.05], ["O", 0.0105, 0.5588, 0.9274], ["O", 0.7863, 0.8019, 0.6549], ["O", 0.505, 0.435, 0.4696], ["O", 0.6261, 0.1605, 0.4009], ["Ga", 0.9621, 0.3226, 0.5241], ["Ga", 0.7452, 0.1407, 0.5111], ["Ga", 0.7159, 0.6558, 0.6913], ["Lu", 0.4186, 0.8331, 0.1028], ["O", 0.6601, 0.8411, 0.408], ["O", 0.2665, 0.239, 0.1408], ["O", 0.2191, 0.0433, 0.5671], ["O", 0.4171, 0.6538, 0.7663], ["O", 0.0232, 0.6241, 0.1689], ["O", 0.6049, 0.8697, 0.1539], ["Ga", 0.3515, 0.6879, 0.3692], ["Ga", 0.1461, 0.5228, 0.4929], ["O", 0.6274, 0.2257, 0.8704], ["O", 0.5586, 0.8522, 0.6767], ["Ga", 0.4909, 0.0728, 0.6041], ["Lu", 0.1205, 0.7673, 0.2648], ["Lu", 0.309, 0.9903, 0.3845], ["Lu", 0.2385, 0.2458, 0.5607], ["O", 0.4047, 0.247, 0.95], ["Lu", 0.3995, 0.5873, 0.9445], ["O", 0.2947, 0.1992, 0.3814], ["O", 0.7711, 0.6766, 0.0782]]}, "structure_after_r2scan": {"lattice_angstrom": [[11.225, -0.061, -0.144], [-0.061, 11.368, -0.274], [-0.144, -0.274, 11.353]], "sites_fractional": [["O", 0.3133, 0.9887, 0.0154], ["Ga", 0.4357, 0.8076, 0.7772], ["O", 0.0189, 0.869, 0.5874], ["O", 0.1245, 0.6235, 0.6179], ["Ga", 0.9829, 0.8955, 0.7424], ["O", 0.9703, 0.8833, 0.3264], ["Ga", 0.7579, 0.3902, 0.6962], ["O", 0.3056, 0.4664, 0.0574], ["O", 0.178, 0.8644, 0.4235], ["Lu", 0.6766, 0.7076, 0.2447], ["O", 0.0334, 0.3679, 0.6822], ["Lu", 0.9469, 0.7072, 0.0119], ["O", 0.8528, 0.8995, 0.0094], ["Lu", 0.201, 0.7874, 0.5855], ["O", 0.6063, 0.6381, 0.5594], ["O", 0.203, 0.6179, 0.3672], ["O", 0.8386, 0.338, 0.8246], ["Lu", 0.847, 0.8251, 0.4682], ["Ga", 0.525, 0.3458, 0.8379], ["O", 0.317, 0.8022, 0.2547], ["O", 0.8002, 0.3312, 0.2872], ["Ga", 0.8119, 0.1849, 0.2151], ["Ga", 0.2901, 0.0787, 0.1499], ["O", 0.6558, 0.0753, 0.6356], ["Lu", 0.6075, 0.9914, 0.3063], ["O", 0.889, 0.1705, 0.9591], ["O", 0.1651, 0.0326, 0.2476], ["O", 0.2895, 0.7266, 0.9878], ["Ga", 0.6707, 0.5631, 0.9894], ["Lu", 0.473, 0.2627, 0.3881], ["O", 0.3693, 0.4062, 0.7919], ["O", 0.839, 0.6758, 0.3542], ["Lu", 0.6674, 0.818, 0.9819], ["O", 0.1017, 0.0054, 0.8144], ["O", 0.2068, 0.1995, 0.7503], ["Lu", 0.0455, 0.0116, 0.4635], ["O", 0.7758, 0.0294, 0.236], ["Lu", 0.9049, 0.5029, 0.2823], ["O", 0.0607, 0.2137, 0.4684], ["Ga", 0.2697, 0.3014, 0.8677], ["O", 0.8107, 0.2896, 0.5691], ["Ga", 0.7073, 0.9432, 0.7122], ["Lu", 0.4376, 0.5005, 0.6324], ["O", 0.0534, 0.3945, 0.2154], ["O", 0.5447, 0.4568, 0.9589], ["O", 0.5987, 0.4173, 0.7106], ["O", 0.6992, 0.6638, 0.8544], ["Lu", 0.9528, 0.9746, 0.1709], ["Ga", 0.8289, 0.0276, 0.9192], ["O", 0.3815, 0.7349, 0.519], ["O", 0.5053, 0.6531, 0.3261], ["O", 0.5361, 0.6709, 0.0438], ["O", 0.4885, 0.8728, 0.921], ["Ga", 0.3872, 0.3351, 0.0997], ["Lu", 0.0077, 0.2325, 0.8186], ["O", 0.8258, 0.5392, 0.6716], ["O", 0.6733, 0.9834, 0.8762], ["O", 0.9713, 0.1554, 0.2029], ["O", 0.6952, 0.2184, 0.0991], ["O", 0.5068, 0.3388, 0.2115], ["O", 0.4364, 0.2241, 0.5766], ["O", 0.0745, 0.8415, 0.0871], ["Lu", 0.006, 0.5541, 0.7437], ["Ga", 0.5942, 0.5455, 0.4106], ["O", 0.8667, 0.0071, 0.7602], ["O", 0.8573, 0.0283, 0.4943], ["Ga", 0.2447, 0.035, 0.7319], ["Lu", 0.1782, 0.8607, 0.9306], ["Ga", 0.5371, 0.8034, 0.5206], ["O", 0.0003, 0.4626, 0.4487], ["O", 0.2705, 0.4313, 0.5398], ["O", 0.0173, 0.768, 0.8312], ["O", 0.2793, 0.8626, 0.75], ["O", 0.4739, 0.966, 0.483], ["O", 0.4146, 0.0582, 0.7529], ["Ga", 0.6693, 0.3721, 0.1833], ["Lu", 0.1226, 0.2391, 0.2787], ["Ga", 0.7575, 0.2824, 0.9581], ["Lu", 0.4998, 0.0742, 0.9181], ["O", 0.125, 0.3263, 0.934], ["O", 0.6845, 0.5183, 0.2771], ["O", 0.4293, 0.0348, 0.2346], ["Lu", 0.1142, 0.4728, 0.0675], ["O", 0.7571, 0.4332, 0.052], ["O", 0.0203, 0.5554, 0.9264], ["O", 0.7871, 0.8037, 0.6558], ["O", 0.5076, 0.4307, 0.4653], ["O", 0.6305, 0.1608, 0.404], ["Ga", 0.9666, 0.3322, 0.5335], ["Ga", 0.7469, 0.1415, 0.5184], ["Ga", 0.7153, 0.6596, 0.6912], ["Lu", 0.4165, 0.8299, 0.098], ["O", 0.6582, 0.8384, 0.4104], ["O", 0.2669, 0.2376, 0.1512], ["O", 0.2214, 0.0419, 0.5681], ["O", 0.422, 0.6469, 0.7621], ["O", 0.0177, 0.6219, 0.1669], ["O", 0.6026, 0.8642, 0.1579], ["Ga", 0.3522, 0.6881, 0.3605], ["Ga", 0.1519, 0.5247, 0.4867], ["O", 0.6198, 0.221, 0.8692], ["O", 0.5583, 0.8538, 0.6798], ["Ga", 0.4917, 0.0796, 0.6102], ["Lu", 0.1172, 0.768, 0.2606], ["Lu", 0.3092, 0.9923, 0.3845], ["Lu", 0.2436, 0.2464, 0.5669], ["O", 0.3993, 0.2442, 0.9544], ["Lu", 0.3965, 0.5797, 0.938], ["O", 0.2925, 0.1933, 0.3883], ["O", 0.77, 0.6787, 0.0795]]}, "run_times": ["r²SCAN and HSE06 on the channel's crystal in our DFT code (8 atoms): 8 s on 16 vCPUs (Intel Xeon).", "melt, quench and vibrations of the glass with PET-MAD, 6 runs (110 atoms): 928 to 1,923 s each on 4 vCPUs (Intel Xeon).", "r²SCAN relaxation of the glass in our DFT code, 6 runs (110 atoms): 192 to 613 s each on 16 vCPUs (AMD EPYC, Intel Xeon).", "levels of the glass in our DFT code, once with HSE06 and twice with dielectric-dependent PBE0, 6 runs (110 atoms): 527 to 960 s each on 16 vCPUs (AMD EPYC, Intel Xeon).", "melt and quench of the insulator on the channel with PET-MAD, 10 runs (285 atoms): 599 to 1,773 s each on 16 vCPUs (AMD EPYC, Intel Xeon).", "r²SCAN relaxation of the stack in our DFT code, 10 runs (381 atoms): 177 to 664 s each on 16 vCPUs (AMD EPYC, Intel Xeon)."]}